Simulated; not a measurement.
{"formula": "Hg3SnO2F6", "space_group": "P-3m1", "property": "relaxed structure and formation energy", "method": {"name": "r²SCAN+rVV10", "program": "dft", "known_error": "On layered crystals in our tests, it missed measured formation enthalpies by 0.08 eV per atom and volumes by 1.9% on average; but in 131 F-rich crystals, r²SCAN+rVV10, mostly without a U, made every volume smaller than the measured one, by 6% on average. Its competing phases and elements may have used any of our builds. Put on one zero, their energies agreed within 0.13 meV per atom in nine of ten, but about one magnetic run in fifty ended in another state."}, "notes": ["A learned potential took the relaxation's first steps, and DFT finished it. No distortion of lower symmetry was looked for, except any that an order of spins or orbitals brings, so the crystal may be unstable against one.", "The values with spin–orbit coupling rest on a further run, with no atom moved. All the others leave it out.", "The hull is built from a list of measured and predicted phases of these elements, in the same method. Most of those were relaxed by a learned potential and then loosely by DFT, which in a few left the potential's cell as it was.", "Our list of phases has no other structure of this formula, so none was compared.", "The gap of a halide in r²SCAN+rVV10 is typically 25 to 35% too narrow, by our tests."], "values": {"formation_energy_eV_per_atom": -1.774, "energy_above_hull_meV_per_atom": 0, "cohesive_energy_eV_per_atom": 3.17, "band_gap_eV": 2.22, "gap_is_direct": false, "least_direct_gap_eV": 2.42, "density_g_per_cm3": 6.89, "volume_Å3_per_atom": 17.4, "magnetic_order": "none", "formation_energy_with_spin_orbit_eV_per_atom": -1.765, "band_gap_with_spin_orbit_eV": 2.17, "least_direct_gap_with_spin_orbit_eV": 2.19, "dimensions_of_bonding": 2, "is_polar": false, "nearest_neighbours_Å": {"Sn–F": 1.97, "Hg–O": 2.06}, "neighbours": {"Hg": "2 O at 2.06 Å (180° apart) and 4 F at 2.61 Å", "Sn": "6 F at 1.97 Å [SnF₆ octahedron]", "O": "3 Hg at 2.06 Å", "F": "1 Sn at 1.97 Å and 2 Hg at 2.61 Å"}, "shortest_distances_of_other_pairs_Å": {"Hg–Hg": 3.42}, "lowest_mixture_of_other_formulas": [{"formula": "HgF2", "space_group": "Pnma", "share_of_atoms": 0.75, "formation_energy_eV_per_atom": -1.662, "structure_is_from": "the Materials Project"}, {"formula": "SnO2", "space_group": "P4_2/mnm", "share_of_atoms": 0.25, "formation_energy_eV_per_atom": -1.953, "structure_is_from": "the Materials Project"}], "energy_above_that_mixture_meV_per_atom": -39}, "structure": {"cell": {"a": 6.842, "c": 5.15}, "sites": [["Hg", "3e", 0.5, 0, 0], ["Sn", "1b", 0, 0, 0.5], ["O", "2d", "1/3", "2/3", 0.1108], ["F", "6i", 0.1367, 0.8633, 0.7186]], "relaxed_in": "r²SCAN+rVV10", "before_relaxation": {"source": "a calculated one from the Alexandria database", "space_group": "C2/m", "cell": {"a": 12.102, "b": 7.013, "c": 5.201, "beta": 91.27}, "sites": [["Hg", "2a", 0, 0, 0], ["Hg", "4e", 0.25, 0.25, 0], ["Sn", "2d", 0, 0.5, 0.5], ["O", "4i", 0.1657, 0, 0.8896], ["F", "4i", 0.3633, 0, 0.2754], ["F", "8j", 0.0688, 0.2962, 0.2849]]}}, "notes_on_the_results": {"notes": ["The crystal's relaxation began in space group C2/m with 12 atoms in the primitive cell, and ended within 0.03 Å of the higher symmetry of space group P-3m1.", "Through its 2 O and 4 F, Hg shares edges with 4 Hg, and corners with 4 Sn. Through its 6 F, Sn shares corners with 12 Hg.", "The strongest bonds, judged by their lengths, form layers and separate SnF₆ groups, and the shortest contact between those is Hg–F at 2.61 Å.", "The formation energy is relative to solid Hg, grey Sn, O₂ molecules and F₂ molecules.", "The HgF₂ in the mixture lies 8 meV per atom below a measured form, which is in space group Fm-3m (COD 1010580).", "The relaxed crystal is itself among the listed phases, one from Alexandria.", "No moments survive from a start with parallel spins.", "The band gap is indirect, from A to Γ. The least direct gap lies at Γ."]}, "run_times": {"relaxation_and_ground_state": ["The learned potential PET-MAD, first guess at the structure, which DFT may not use (12 atoms): 12 s on 4 vCPUs (Intel Xeon).", "r²SCAN+rVV10 single point, 2 runs (12 atoms): 10 s (30 k-points) and 20 s (48 k-points, spin-polarised) on 4 vCPUs (Intel Xeon).", "r²SCAN+rVV10 relaxation, 2 runs (12 atoms): 23 s (192 k-points, 2 steps) and 24 s (48 k-points, 7 steps) on 4 vCPUs (AMD EPYC).", "r²SCAN+rVV10 single point with band energies (12 atoms, 48 k-points, bands at 100 k-points): 6 s on 16 vCPUs (AMD EPYC).", "r²SCAN+rVV10 single point with band energies (12 atoms, 48 k-points, bands at 25 k-points): 19 s on 4 vCPUs (Intel Xeon).", "r²SCAN+rVV10+SOC single point with band energies (12 atoms, 30 k-points, bands at 12 k-points): 7 s on 16 vCPUs (AMD EPYC).", "Together these used 11 vCPU-minutes."]}}